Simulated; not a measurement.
{"formula": "CdZnSe2", "space_group": "P-4m2", "property": "point defect", "of": {"defect": "interstitial Cd"}, "method": {"name": "r²SCAN+rVV10 supercell at one k-point, searched from several starting structures in PBEsol, corrected for its size, and set against HSE06's band edges", "program": "VASP 6.6.1, with our DFT code for the band edges and the permittivity, and pydefect 0.10.1 for the correction", "known_error": "This sort of defect wasn't checked systematically, but donors' levels deeper than 0.1 eV were 0.4 eV from measured ones on average, and anion vacancies' 0.6 eV; formation energies were 0.5 eV off for Schottky and Frenkel pairs, nearly all in halides, and a like calculation of neutral oxygen vacancies was 0.8 eV off."}, "notes": ["Charges from +2 to 0 were calculated, in a supercell of 48 atoms whose images lie 11.0 Å apart. There, at one mean-value k-point, away from Γ, VASP relaxed 16 defect structures with PBEsol, and then, with r²SCAN+rVV10, the best at each charge that the defect held. A relaxation stops, often at its first step in the second functional, once it is predicted to gain under 4 meV more in the first or 8 meV in the second, and that gain is counted. One that runs out of steps may have up to 50 meV left. The size correction (after Kumagai and Oba) uses a static permittivity of 9.6 to 9.8 by axis.", "Only its likeliest places were calculated, so a lower one may have been missed. Only the nearest neighbours are listed, so longer bonds may be left out.", "Each charge's spin was chosen in PBEsol, at a k-point that splits degenerate levels, so a higher one may be the true one.", "The remaining notes are on the crystal's structure and ground state.", "The gap in r²SCAN+rVV10 is typically 20 to 30% too narrow, by our tests."], "caution": "Some of these results are doubtful; see the notes after them.", "structure": {"cell": {"a": 4.125, "c": 5.939}, "sites": [["Cd", "1a", 0, 0, 0], ["Zn", "1c", 0.5, 0.5, 0.5], ["Se", "2g", 0, 0.5, 0.2739]], "relaxed_in": "r²SCAN+rVV10", "starting_structure": "a calculated one from the Materials Project"}, "values": {"host_band_gap_eV": 1.84, "stable_charges": [2, 0], "further_charges_may_be_stable": true, "transition_levels": [{"charges": "+2/0", "above_valence_band_eV": 1.73, "below_conduction_band_eV": 0.11}], "formation_energy_with_fermi_level_at_valence_band_top_eV": {"+2": -0.86, "0": 2.6}, "formation_energy_with_fermi_level_in_mid_gap_eV": 0.98, "growth_for_these_energies": {"favours_the_defect": "most", "chemical_potentials_from_elements_at_0_K_eV": {"Cd": 0.0}, "in_equilibrium_with": ["the phases into which the crystal would decompose, in its place", "elemental Cd"]}, "opposite_growth": {"chemical_potentials_from_elements_at_0_K_eV": {"Cd": -1.45}, "in_equilibrium_with": ["the phases into which the crystal would decompose, in its place", "elemental Se", "solid ZnSe from the Materials Project"], "adds_to_formation_energy_eV": 1.45}}, "ground_state": {"method": "r²SCAN+rVV10", "program": "our DFT code", "energy_above_hull_meV_per_atom": 14, "magnetic_order": "none"}, "notes_on_the_results": {"notes": ["Aligned by the mean electrostatic potential, HSE06's valence-band top lies 0.29 eV below r²SCAN+rVV10's, and its conduction-band bottom 0.26 eV above r²SCAN+rVV10's, whose gap is 1.29 eV with the supercell's settings. Unless it is said below, a deep level stays put while those edges move, so its depth changes by that edge's shift.", "The level (+2/0) takes more than one electron at once, but there the charge +1 lies 0.04 eV higher by a hydrogen-like estimate, so near that a negative U isn't shown.", "At a charge of +2, it has 4 Se at 2.59 to 2.74 Å and 1 Zn at 3.10 Å, and one Zn atom has moved 2.9 Å away from it. At a charge of 0, it has 4 Se at 2.64 to 2.71 Å and 1 Zn at 2.90 Å, and one Zn atom has moved 3.0 Å away from it.", "These energies put the crystal 14 meV per atom above its competing phases of other formulas, which is within the functional's error, so it is taken as level with them, which narrows the chemical potentials' range or fixes them.", "No run was made at a negative charge, since the search stops where PBEsol shows no level of the defect's own for more electrons, so such a state isn't ruled out. At charges of +2 and 0, six of the structures began with this Cd exchanged with a nearby Zn, or in a further void, between cations. Low-lying results were relaxed at neighbouring charges too. The promising ones were relaxed with r²SCAN+rVV10 too, and were to count only where they lay over 0.05 eV below the best other structure. In VASP's runs with r²SCAN+rVV10, those led to a lower structure than the rest of the search did, by 0.41 eV at +2 and 0.24 eV at 0. At +2 and 0 this Cd has taken the place of one Zn, and lies 0.07 to 0.23 Å from that site. So the defect is there really Cd on Zn's site, with an interstitial Zn 2.90 to 3.10 Å away. At +2 that Zn has 4 Se at 2.47 Å. No barrier between the forms was calculated, so a higher one may persist, with other levels. The distortions that might trap a carrier at +2 were sought only on the Cd and the atoms nearest it, which needn't include the displaced Zn. Once this Cd has the site of one Zn, and that atom lies about 4.5 Å away or more, the two are taken as separate defects, and aren't counted here. Those may together cost less.", "With the Fermi level less than 0.43 eV above the valence-band top its energy is below zero, so it would form until it had pushed the Fermi level back.", "The remaining notes are on the crystal's structure and ground state.", "Another structure of this formula, one built by analogy in space group I-42d, lies 10 meV per atom below the crystal."]}, "run_times": {"this_property": ["Our DFT code, r²SCAN single point, 2 runs (4 atoms): 8 s (96 k-points) and 8 s (392 k-points) on 4 vCPUs (AMD EPYC).", "Our DFT code, r²SCAN single point with band energies, 3 runs (4 atoms): from 6 s (96 k-points, bands at 3 k-points) to 13 s (245 k-points, bands at 4 k-points) on 4 vCPUs, summing to 28 s.", "Our DFT code, HSE06 single point (4 atoms, 245 k-points): 20 s on 16 vCPUs (AMD EPYC).", "Our DFT code, r²SCAN DFPT Γ-point phonons, permittivity and Born charges with their ground state (4 atoms, 216 k-points, 1,000-point k-mesh for the density and further k-points of its own for the field's response): 3.3 min on 4 vCPUs (Intel Xeon).", "pydefect, finite-size charge corrections, 14 runs: 2 to 4 s each on 4 vCPUs, summing to 39 s.", "Its runs, timed or not, include those on the perfect crystal, and any on an element, but not those behind its hull of competing phases."]}}